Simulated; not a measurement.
{"series": "dissociative adsorption, as the reaction changes (crystal: Si; face: (001)-2×1; cover of the other sites: H; at the two atoms of one dimer (bare Si and bare Sn))", "what_changes": "the reaction", "about": "These values are gathered from the members' own records, and the series may have further members that aren't given here. A pair of members is compared in the methods that have both. The methods disagree on it if two put it in opposite orders, each by more than any stated margin, and it's otherwise too close to tell if one is within that margin. Signs are counted likewise. A percentage is null where the mean size is within the margin. Agreement between methods doesn't show that they're right.", "quantities": [{"quantity": "the barrier from the lowest earlier minimum on the surface to the saddle, in eV", "methods_and_checks": [{"for": ["B₂H₆(g) → BH₃* + BH₃(g)", "SiHCl₃(g) → SiHCl₂* + Cl*", "SiH₂Cl₂(g) → SiH₂Cl* + Cl*", "Si₂H₆(g) → SiH₃* + SiH₃*"], "about": "Plane-wave PAW DFT on slabs in the DFT code, with no zero-point terms. A learned potential proposed the structures, r²SCAN+rVV10 converged them, and any other method is a single point on those. This sort of step missed our check against measurements. Against 3 measured activation energies of hydrides' and HCl's sticking on Si(001) and Ge(001), with zero-point terms added and the lowest of our mechanisms for each, r²SCAN+rVV10 was off by 0.33 eV on average (98% of their mean size), and too low in each. On the same structures the error was 0.26 eV (77%) in HSE06-D3(BJ), 0.21 eV (62%) in rev-vdW-DF2, 0.19 eV (57%) in RPBE. An apparent activation energy of sticking is only a rough measure of the saddle's energy from the gas. RPBE has no dispersion term, so can put a state that dispersion binds, as it does a large adsorbed molecule, far too high. The methods' agreement is therefore also counted without it. A value “on a cluster” is a hybrid's on the slab, corrected to the named method on a cluster that is cut from it, and so isn't independent of that hybrid's."}, {"for": ["Ge₂H₆(g) → GeH₃* + GeH₃*"], "about": "Plane-wave PAW DFT on slabs in the DFT code, with no zero-point terms. A learned potential proposed the structures, r²SCAN+rVV10 converged them, and any other method is a single point on those. This sort of step missed our check against measurements. Against 3 measured activation energies of hydrides' and HCl's sticking on Si(001) and Ge(001), with zero-point terms added and the lowest of our mechanisms for each, r²SCAN+rVV10 was off by 0.33 eV on average (98% of their mean size), and too low in each. On the same structures the error was 0.26 eV (77%) in HSE06-D3(BJ), 0.21 eV (62%) in rev-vdW-DF2, 0.19 eV (57%) in RPBE. An apparent activation energy of sticking is only a rough measure of the saddle's energy from the gas. RPBE has no dispersion term, so can put a state that dispersion binds, as it does a large adsorbed molecule, far too high. The methods' agreement is therefore also counted without it."}], "members": [{"member": "B₂H₆(g) → BH₃* + BH₃(g)", "note": "Only a part of the step has a saddle."}, {"member": "Ge₂H₆(g) → GeH₃* + GeH₃*", "note": "No path was found."}, {"member": "SiHCl₃(g) → SiHCl₂* + Cl*", "r²SCAN+rVV10": 0.43, "HSE06-D3(BJ)": 0.48, "rev-vdW-DF2": 0.48, "RPBE": 0.53, "ωB97M-V on a cluster": 0.57}, {"member": "SiH₂Cl₂(g) → SiH₂Cl* + Cl*", "note": "Its own record lists a doubt.", "r²SCAN+rVV10": 0.37, "HSE06-D3(BJ)": 0.4, "rev-vdW-DF2": 0.45, "RPBE": 0.44, "ωB97M-V on a cluster": 0.51}, {"member": "Si₂H₆(g) → SiH₃* + SiH₃*", "note": "Its own record lists a doubt. Its reaction energy is for the product in which SiH₃ goes to the Sn atom and SiH₃ to the Si atom, and its other values are for a path on which SiH₃ goes to the Si atom and SiH₃ to the Sn atom.", "r²SCAN+rVV10": 0.44, "CCSD(T) on a cluster": 0.48, "HSE06-D3(BJ)": 0.37, "rev-vdW-DF2": 0.42, "RPBE": 0.61, "ωB97M-V on a cluster": 0.42}], "agreement": {"margin": 0.03, "all methods but RPBE and ωB97M-V on a cluster and CCSD(T) on a cluster": {"on_each_member's_sign": {"agree": 3, "disagree": 0}, "on_each_pair's_order": {"agree": 0, "disagree": 0, "too_close_to_tell": 3}}, "all methods": {"on_each_member's_sign": {"agree": 3, "disagree": 0}, "on_each_pair's_order": {"agree": 0, "disagree": 2, "too_close_to_tell": 1}}, "HSE06-D3(BJ) against r²SCAN+rVV10": {"on_each_member's_sign": {"agree": 3, "disagree": 0}, "on_each_pair's_order": {"agree": 1, "disagree": 0, "too_close_to_tell": 2}, "mean_difference": 0.00333, "mean_absolute_difference_as_percent_of_the_mean_size": 12.1, "mean_absolute_difference_in_changes_between_members_as_percent_of_their_mean_size": 171.4}, "rev-vdW-DF2 against r²SCAN+rVV10": {"on_each_member's_sign": {"agree": 3, "disagree": 0}, "on_each_pair's_order": {"agree": 0, "disagree": 0, "too_close_to_tell": 3}, "mean_difference": 0.0367, "mean_absolute_difference_as_percent_of_the_mean_size": 12.1, "mean_absolute_difference_in_changes_between_members_as_percent_of_their_mean_size": 142.9}, "RPBE against r²SCAN+rVV10": {"on_each_member's_sign": {"agree": 3, "disagree": 0}, "on_each_pair's_order": {"agree": 2, "disagree": 0, "too_close_to_tell": 1}, "mean_difference": 0.113, "mean_absolute_difference_as_percent_of_the_mean_size": 27.4, "mean_absolute_difference_in_changes_between_members_as_percent_of_their_mean_size": 142.9}, "ωB97M-V on a cluster against r²SCAN+rVV10": {"on_each_member's_sign": {"agree": 3, "disagree": 0}, "on_each_pair's_order": {"agree": 1, "disagree": 1, "too_close_to_tell": 1}, "mean_difference": 0.0867, "mean_absolute_difference_as_percent_of_the_mean_size": 24.2, "mean_absolute_difference_in_changes_between_members_as_percent_of_their_mean_size": 228.6}}}, {"quantity": "the largest rise on the whole way from the reactants to the products, any desorption included, in eV", "methods_and_checks": [{"for": ["B₂H₆(g) → BH₃* + BH₃(g)", "SiHCl₃(g) → SiHCl₂* + Cl*", "SiH₂Cl₂(g) → SiH₂Cl* + Cl*", "Si₂H₆(g) → SiH₃* + SiH₃*"], "about": "Plane-wave PAW DFT on slabs in the DFT code, with no zero-point terms. A learned potential proposed the structures, r²SCAN+rVV10 converged them, and any other method is a single point on those. This sort of step missed our check against measurements. Against 3 measured activation energies of hydrides' and HCl's sticking on Si(001) and Ge(001), with zero-point terms added and the lowest of our mechanisms for each, r²SCAN+rVV10 was off by 0.33 eV on average (98% of their mean size), and too low in each. On the same structures the error was 0.26 eV (77%) in HSE06-D3(BJ), 0.21 eV (62%) in rev-vdW-DF2, 0.19 eV (57%) in RPBE. An apparent activation energy of sticking is only a rough measure of the saddle's energy from the gas. RPBE has no dispersion term, so can put a state that dispersion binds, as it does a large adsorbed molecule, far too high. The methods' agreement is therefore also counted without it. A value “on a cluster” is a hybrid's on the slab, corrected to the named method on a cluster that is cut from it, and so isn't independent of that hybrid's."}, {"for": ["Ge₂H₆(g) → GeH₃* + GeH₃*"], "about": "Plane-wave PAW DFT on slabs in the DFT code, with no zero-point terms. A learned potential proposed the structures, r²SCAN+rVV10 converged them, and any other method is a single point on those. This sort of step missed our check against measurements. Against 3 measured activation energies of hydrides' and HCl's sticking on Si(001) and Ge(001), with zero-point terms added and the lowest of our mechanisms for each, r²SCAN+rVV10 was off by 0.33 eV on average (98% of their mean size), and too low in each. On the same structures the error was 0.26 eV (77%) in HSE06-D3(BJ), 0.21 eV (62%) in rev-vdW-DF2, 0.19 eV (57%) in RPBE. An apparent activation energy of sticking is only a rough measure of the saddle's energy from the gas. RPBE has no dispersion term, so can put a state that dispersion binds, as it does a large adsorbed molecule, far too high. The methods' agreement is therefore also counted without it."}], "members": [{"member": "B₂H₆(g) → BH₃* + BH₃(g)", "note": "Its own record lists a doubt.", "r²SCAN+rVV10": 0.75, "CCSD(T) on a cluster": 0.66, "HSE06-D3(BJ)": 0.88, "rev-vdW-DF2": 0.81, "RPBE": 0.68, "ωB97M-V on a cluster": 0.76}, {"member": "Ge₂H₆(g) → GeH₃* + GeH₃*", "note": "No path was found."}, {"member": "SiHCl₃(g) → SiHCl₂* + Cl*", "r²SCAN+rVV10": 0.43, "HSE06-D3(BJ)": 0.48, "rev-vdW-DF2": 0.48, "RPBE": 0.71, "ωB97M-V on a cluster": 0.57}, {"member": "SiH₂Cl₂(g) → SiH₂Cl* + Cl*", "note": "Its own record lists a doubt.", "r²SCAN+rVV10": 0.37, "HSE06-D3(BJ)": 0.4, "rev-vdW-DF2": 0.45, "RPBE": 0.55, "ωB97M-V on a cluster": 0.51}, {"member": "Si₂H₆(g) → SiH₃* + SiH₃*", "note": "Its own record lists a doubt. Its reaction energy is for the product in which SiH₃ goes to the Sn atom and SiH₃ to the Si atom, and its other values are for a path on which SiH₃ goes to the Si atom and SiH₃ to the Sn atom.", "r²SCAN+rVV10": 0.44, "CCSD(T) on a cluster": 0.48, "HSE06-D3(BJ)": 0.37, "rev-vdW-DF2": 0.42, "RPBE": 0.77, "ωB97M-V on a cluster": 0.42}], "agreement": {"margin": 0.03, "all methods but CCSD(T) on a cluster and RPBE and ωB97M-V on a cluster": {"on_each_member's_sign": {"agree": 4, "disagree": 0}, "on_each_pair's_order": {"agree": 3, "disagree": 0, "too_close_to_tell": 3}}, "all methods": {"on_each_member's_sign": {"agree": 4, "disagree": 0}, "on_each_pair's_order": {"agree": 1, "disagree": 3, "too_close_to_tell": 2}}, "HSE06-D3(BJ) against r²SCAN+rVV10": {"on_each_member's_sign": {"agree": 4, "disagree": 0}, "on_each_pair's_order": {"agree": 4, "disagree": 0, "too_close_to_tell": 2}, "mean_difference": 0.035, "mean_absolute_difference_as_percent_of_the_mean_size": 14.1, "mean_absolute_difference_in_changes_between_members_as_percent_of_their_mean_size": 53.9}, "rev-vdW-DF2 against r²SCAN+rVV10": {"on_each_member's_sign": {"agree": 4, "disagree": 0}, "on_each_pair's_order": {"agree": 3, "disagree": 0, "too_close_to_tell": 3}, "mean_difference": 0.0425, "mean_absolute_difference_as_percent_of_the_mean_size": 10.6, "mean_absolute_difference_in_changes_between_members_as_percent_of_their_mean_size": 27.0}, "RPBE against r²SCAN+rVV10": {"on_each_member's_sign": {"agree": 4, "disagree": 0}, "on_each_pair's_order": {"agree": 3, "disagree": 1, "too_close_to_tell": 2}, "mean_difference": 0.18, "mean_absolute_difference_as_percent_of_the_mean_size": 43.2, "mean_absolute_difference_in_changes_between_members_as_percent_of_their_mean_size": 113.0}, "ωB97M-V on a cluster against r²SCAN+rVV10": {"on_each_member's_sign": {"agree": 4, "disagree": 0}, "on_each_pair's_order": {"agree": 4, "disagree": 1, "too_close_to_tell": 1}, "mean_difference": 0.0675, "mean_absolute_difference_as_percent_of_the_mean_size": 15.6, "mean_absolute_difference_in_changes_between_members_as_percent_of_their_mean_size": 53.0}, "CCSD(T) on a cluster against r²SCAN+rVV10": {"on_each_member's_sign": {"agree": 2, "disagree": 0}, "on_each_pair's_order": {"agree": 1, "disagree": 0}, "mean_difference": -0.025, "mean_absolute_difference_as_percent_of_the_mean_size": 10.9, "mean_absolute_difference_in_changes_between_members_as_percent_of_their_mean_size": 41.9}}}, {"quantity": "the saddle's energy from the gas, in eV", "methods_and_checks": [{"for": ["B₂H₆(g) → BH₃* + BH₃(g)", "SiHCl₃(g) → SiHCl₂* + Cl*", "SiH₂Cl₂(g) → SiH₂Cl* + Cl*", "Si₂H₆(g) → SiH₃* + SiH₃*"], "about": "Plane-wave PAW DFT on slabs in the DFT code, with no zero-point terms. A learned potential proposed the structures, r²SCAN+rVV10 converged them, and any other method is a single point on those. This sort of step missed our check against measurements. Against 3 measured activation energies of hydrides' and HCl's sticking on Si(001) and Ge(001), with zero-point terms added and the lowest of our mechanisms for each, r²SCAN+rVV10 was off by 0.33 eV on average (98% of their mean size), and too low in each. On the same structures the error was 0.26 eV (77%) in HSE06-D3(BJ), 0.21 eV (62%) in rev-vdW-DF2, 0.19 eV (57%) in RPBE. An apparent activation energy of sticking is only a rough measure of the saddle's energy from the gas. RPBE has no dispersion term, so can put a state that dispersion binds, as it does a large adsorbed molecule, far too high. The methods' agreement is therefore also counted without it. A value “on a cluster” is a hybrid's on the slab, corrected to the named method on a cluster that is cut from it, and so isn't independent of that hybrid's."}, {"for": ["Ge₂H₆(g) → GeH₃* + GeH₃*"], "about": "Plane-wave PAW DFT on slabs in the DFT code, with no zero-point terms. A learned potential proposed the structures, r²SCAN+rVV10 converged them, and any other method is a single point on those. This sort of step missed our check against measurements. Against 3 measured activation energies of hydrides' and HCl's sticking on Si(001) and Ge(001), with zero-point terms added and the lowest of our mechanisms for each, r²SCAN+rVV10 was off by 0.33 eV on average (98% of their mean size), and too low in each. On the same structures the error was 0.26 eV (77%) in HSE06-D3(BJ), 0.21 eV (62%) in rev-vdW-DF2, 0.19 eV (57%) in RPBE. An apparent activation energy of sticking is only a rough measure of the saddle's energy from the gas. RPBE has no dispersion term, so can put a state that dispersion binds, as it does a large adsorbed molecule, far too high. The methods' agreement is therefore also counted without it."}], "members": [{"member": "B₂H₆(g) → BH₃* + BH₃(g)", "note": "Only a part of the step has a saddle."}, {"member": "Ge₂H₆(g) → GeH₃* + GeH₃*", "note": "No path was found."}, {"member": "SiHCl₃(g) → SiHCl₂* + Cl*", "r²SCAN+rVV10": 0.03, "HSE06-D3(BJ)": -0.07, "rev-vdW-DF2": 0.09, "RPBE": 0.71, "ωB97M-V on a cluster": 0.03}, {"member": "SiH₂Cl₂(g) → SiH₂Cl* + Cl*", "note": "Its own record lists a doubt.", "r²SCAN+rVV10": -0.06, "HSE06-D3(BJ)": -0.14, "rev-vdW-DF2": 0.03, "RPBE": 0.55, "ωB97M-V on a cluster": -0.04}, {"member": "Si₂H₆(g) → SiH₃* + SiH₃*", "note": "Its own record lists a doubt. Its reaction energy is for the product in which SiH₃ goes to the Sn atom and SiH₃ to the Si atom, and its other values are for a path on which SiH₃ goes to the Si atom and SiH₃ to the Sn atom.", "r²SCAN+rVV10": -0.1, "CCSD(T) on a cluster": -0.08, "HSE06-D3(BJ)": -0.32, "rev-vdW-DF2": -0.08, "RPBE": 0.77, "ωB97M-V on a cluster": -0.21}], "agreement": {"margin": 0.03, "all methods but RPBE and ωB97M-V on a cluster and CCSD(T) on a cluster": {"on_each_member's_sign": {"agree": 1, "disagree": 1, "too_close_to_tell": 1}, "on_each_pair's_order": {"agree": 3, "disagree": 0}}, "all methods": {"on_each_member's_sign": {"agree": 0, "disagree": 3}, "on_each_pair's_order": {"agree": 1, "disagree": 2}}, "HSE06-D3(BJ) against r²SCAN+rVV10": {"on_each_member's_sign": {"agree": 2, "disagree": 0, "too_close_to_tell": 1}, "on_each_pair's_order": {"agree": 3, "disagree": 0}, "mean_difference": -0.133, "mean_absolute_difference_as_percent_of_the_mean_size": 210.5, "mean_absolute_difference_in_changes_between_members_as_percent_of_their_mean_size": 107.7}, "rev-vdW-DF2 against r²SCAN+rVV10": {"on_each_member's_sign": {"agree": 1, "disagree": 0, "too_close_to_tell": 2}, "on_each_pair's_order": {"agree": 3, "disagree": 0}, "mean_difference": 0.0567, "mean_absolute_difference_as_percent_of_the_mean_size": 89.5, "mean_absolute_difference_in_changes_between_members_as_percent_of_their_mean_size": 53.8}, "RPBE against r²SCAN+rVV10": {"on_each_member's_sign": {"agree": 0, "disagree": 2, "too_close_to_tell": 1}, "on_each_pair's_order": {"agree": 1, "disagree": 2}, "mean_difference": 0.72, "mean_absolute_difference_as_percent_of_the_mean_size": 1136.8, "mean_absolute_difference_in_changes_between_members_as_percent_of_their_mean_size": 200.0}, "ωB97M-V on a cluster against r²SCAN+rVV10": {"on_each_member's_sign": {"agree": 2, "disagree": 0, "too_close_to_tell": 1}, "on_each_pair's_order": {"agree": 3, "disagree": 0}, "mean_difference": -0.03, "mean_absolute_difference_as_percent_of_the_mean_size": 68.4, "mean_absolute_difference_in_changes_between_members_as_percent_of_their_mean_size": 100.0}}}, {"quantity": "the adsorption energy, in eV", "methods_and_checks": [{"for": ["B₂H₆(g) → BH₃* + BH₃(g)", "SiHCl₃(g) → SiHCl₂* + Cl*", "SiH₂Cl₂(g) → SiH₂Cl* + Cl*", "Si₂H₆(g) → SiH₃* + SiH₃*"], "about": "Plane-wave PAW DFT on slabs in the DFT code, with no zero-point terms. A learned potential proposed the structures, r²SCAN+rVV10 converged them, and any other method is a single point on those. This sort of step missed our check against measurements. Against 3 measured activation energies of hydrides' and HCl's sticking on Si(001) and Ge(001), with zero-point terms added and the lowest of our mechanisms for each, r²SCAN+rVV10 was off by 0.33 eV on average (98% of their mean size), and too low in each. On the same structures the error was 0.26 eV (77%) in HSE06-D3(BJ), 0.21 eV (62%) in rev-vdW-DF2, 0.19 eV (57%) in RPBE. An apparent activation energy of sticking is only a rough measure of the saddle's energy from the gas. RPBE has no dispersion term, so can put a state that dispersion binds, as it does a large adsorbed molecule, far too high. The methods' agreement is therefore also counted without it. A value “on a cluster” is a hybrid's on the slab, corrected to the named method on a cluster that is cut from it, and so isn't independent of that hybrid's."}, {"for": ["Ge₂H₆(g) → GeH₃* + GeH₃*"], "about": "Plane-wave PAW DFT on slabs in the DFT code, with no zero-point terms. A learned potential proposed the structures, r²SCAN+rVV10 converged them, and any other method is a single point on those. This sort of step missed our check against measurements. Against 3 measured activation energies of hydrides' and HCl's sticking on Si(001) and Ge(001), with zero-point terms added and the lowest of our mechanisms for each, r²SCAN+rVV10 was off by 0.33 eV on average (98% of their mean size), and too low in each. On the same structures the error was 0.26 eV (77%) in HSE06-D3(BJ), 0.21 eV (62%) in rev-vdW-DF2, 0.19 eV (57%) in RPBE. An apparent activation energy of sticking is only a rough measure of the saddle's energy from the gas. RPBE has no dispersion term, so can put a state that dispersion binds, as it does a large adsorbed molecule, far too high. The methods' agreement is therefore also counted without it."}], "members": [{"member": "B₂H₆(g) → BH₃* + BH₃(g)", "note": "Its own record lists a doubt.", "r²SCAN+rVV10": -0.36, "CCSD(T) on a cluster": -0.31, "HSE06-D3(BJ)": -0.41, "rev-vdW-DF2": -0.33, "RPBE": 0.08, "ωB97M-V on a cluster": -0.37}, {"member": "Ge₂H₆(g) → GeH₃* + GeH₃*", "r²SCAN+rVV10": -0.63, "HSE06-D3(BJ)": -0.8, "rev-vdW-DF2": -0.59, "RPBE": 0.17}, {"member": "SiHCl₃(g) → SiHCl₂* + Cl*", "r²SCAN+rVV10": -0.4, "HSE06-D3(BJ)": -0.55, "rev-vdW-DF2": -0.4, "RPBE": 0.17, "ωB97M-V on a cluster": -0.54}, {"member": "SiH₂Cl₂(g) → SiH₂Cl* + Cl*", "note": "Its own record lists a doubt.", "r²SCAN+rVV10": -0.43, "HSE06-D3(BJ)": -0.54, "rev-vdW-DF2": -0.41, "RPBE": 0.11, "ωB97M-V on a cluster": -0.55}, {"member": "Si₂H₆(g) → SiH₃* + SiH₃*", "note": "Its own record lists a doubt. Its reaction energy is for the product in which SiH₃ goes to the Sn atom and SiH₃ to the Si atom, and its other values are for a path on which SiH₃ goes to the Si atom and SiH₃ to the Sn atom.", "r²SCAN+rVV10": -0.54, "CCSD(T) on a cluster": -0.56, "HSE06-D3(BJ)": -0.69, "rev-vdW-DF2": -0.5, "RPBE": 0.16, "ωB97M-V on a cluster": -0.63}], "agreement": {"margin": 0.03, "all methods but CCSD(T) on a cluster and RPBE and ωB97M-V on a cluster": {"on_each_member's_sign": {"agree": 5, "disagree": 0}, "on_each_pair's_order": {"agree": 9, "disagree": 0, "too_close_to_tell": 1}}, "all methods": {"on_each_member's_sign": {"agree": 0, "disagree": 5}, "on_each_pair's_order": {"agree": 0, "disagree": 5, "too_close_to_tell": 5}}, "HSE06-D3(BJ) against r²SCAN+rVV10": {"on_each_member's_sign": {"agree": 5, "disagree": 0}, "on_each_pair's_order": {"agree": 9, "disagree": 0, "too_close_to_tell": 1}, "mean_difference": -0.126, "mean_absolute_difference_as_percent_of_the_mean_size": 26.7, "mean_absolute_difference_in_changes_between_members_as_percent_of_their_mean_size": 41.2}, "rev-vdW-DF2 against r²SCAN+rVV10": {"on_each_member's_sign": {"agree": 5, "disagree": 0}, "on_each_pair's_order": {"agree": 9, "disagree": 0, "too_close_to_tell": 1}, "mean_difference": 0.026, "mean_absolute_difference_as_percent_of_the_mean_size": 5.5, "mean_absolute_difference_in_changes_between_members_as_percent_of_their_mean_size": 14.7}, "RPBE against r²SCAN+rVV10": {"on_each_member's_sign": {"agree": 0, "disagree": 5}, "on_each_pair's_order": {"agree": 0, "disagree": 5, "too_close_to_tell": 5}, "mean_difference": 0.61, "mean_absolute_difference_as_percent_of_the_mean_size": 129.2, "mean_absolute_difference_in_changes_between_members_as_percent_of_their_mean_size": 129.4}, "ωB97M-V on a cluster against r²SCAN+rVV10": {"on_each_member's_sign": {"agree": 4, "disagree": 0}, "on_each_pair's_order": {"agree": 5, "disagree": 0, "too_close_to_tell": 1}, "mean_difference": -0.09, "mean_absolute_difference_as_percent_of_the_mean_size": 20.8, "mean_absolute_difference_in_changes_between_members_as_percent_of_their_mean_size": 73.7}, "CCSD(T) on a cluster against r²SCAN+rVV10": {"on_each_member's_sign": {"agree": 2, "disagree": 0}, "on_each_pair's_order": {"agree": 1, "disagree": 0}, "mean_difference": 0.015, "mean_absolute_difference_as_percent_of_the_mean_size": 7.8, "mean_absolute_difference_in_changes_between_members_as_percent_of_their_mean_size": 38.9}}}, {"quantity": "the reaction energy, in eV", "methods_and_checks": [{"for": ["B₂H₆(g) → BH₃* + BH₃(g)", "SiHCl₃(g) → SiHCl₂* + Cl*", "SiH₂Cl₂(g) → SiH₂Cl* + Cl*", "Si₂H₆(g) → SiH₃* + SiH₃*"], "about": "Plane-wave PAW DFT on slabs in the DFT code, with no zero-point terms. A learned potential proposed the structures, r²SCAN+rVV10 converged them, and any other method is a single point on those. This sort of step missed our check against measurements. Against 3 measured activation energies of hydrides' and HCl's sticking on Si(001) and Ge(001), with zero-point terms added and the lowest of our mechanisms for each, r²SCAN+rVV10 was off by 0.33 eV on average (98% of their mean size), and too low in each. On the same structures the error was 0.26 eV (77%) in HSE06-D3(BJ), 0.21 eV (62%) in rev-vdW-DF2, 0.19 eV (57%) in RPBE. An apparent activation energy of sticking is only a rough measure of the saddle's energy from the gas. RPBE has no dispersion term, so can put a state that dispersion binds, as it does a large adsorbed molecule, far too high. The methods' agreement is therefore also counted without it. A value “on a cluster” is a hybrid's on the slab, corrected to the named method on a cluster that is cut from it, and so isn't independent of that hybrid's."}, {"for": ["Ge₂H₆(g) → GeH₃* + GeH₃*"], "about": "Plane-wave PAW DFT on slabs in the DFT code, with no zero-point terms. A learned potential proposed the structures, r²SCAN+rVV10 converged them, and any other method is a single point on those. This sort of step missed our check against measurements. Against 3 measured activation energies of hydrides' and HCl's sticking on Si(001) and Ge(001), with zero-point terms added and the lowest of our mechanisms for each, r²SCAN+rVV10 was off by 0.33 eV on average (98% of their mean size), and too low in each. On the same structures the error was 0.26 eV (77%) in HSE06-D3(BJ), 0.21 eV (62%) in rev-vdW-DF2, 0.19 eV (57%) in RPBE. An apparent activation energy of sticking is only a rough measure of the saddle's energy from the gas. RPBE has no dispersion term, so can put a state that dispersion binds, as it does a large adsorbed molecule, far too high. The methods' agreement is therefore also counted without it."}], "members": [{"member": "B₂H₆(g) → BH₃* + BH₃(g)", "note": "Its own record lists a doubt.", "r²SCAN+rVV10": 0.39, "CCSD(T) on a cluster": 0.35, "HSE06-D3(BJ)": 0.47, "rev-vdW-DF2": 0.48, "RPBE": 0.68, "ωB97M-V on a cluster": 0.38}, {"member": "Ge₂H₆(g) → GeH₃* + GeH₃*", "r²SCAN+rVV10": -2.19, "HSE06-D3(BJ)": -2.38, "rev-vdW-DF2": -1.92, "RPBE": -1.34}, {"member": "SiHCl₃(g) → SiHCl₂* + Cl*", "r²SCAN+rVV10": -1.86, "HSE06-D3(BJ)": -2.07, "rev-vdW-DF2": -1.64, "RPBE": -0.98, "ωB97M-V on a cluster": -2.03}, {"member": "SiH₂Cl₂(g) → SiH₂Cl* + Cl*", "note": "Its own record lists a doubt.", "r²SCAN+rVV10": -1.82, "HSE06-D3(BJ)": -1.98, "rev-vdW-DF2": -1.58, "RPBE": -1.06, "ωB97M-V on a cluster": -1.95}, {"member": "Si₂H₆(g) → SiH₃* + SiH₃*", "note": "Its own record lists a doubt. Its reaction energy is for the product in which SiH₃ goes to the Sn atom and SiH₃ to the Si atom, and its other values are for a path on which SiH₃ goes to the Si atom and SiH₃ to the Sn atom.", "r²SCAN+rVV10": -2.14, "HSE06-D3(BJ)": -2.33, "rev-vdW-DF2": -1.88, "RPBE": -1.33}], "agreement": {"margin": 0.03, "all methods but CCSD(T) on a cluster and RPBE and ωB97M-V on a cluster": {"on_each_member's_sign": {"agree": 5, "disagree": 0}, "on_each_pair's_order": {"agree": 10, "disagree": 0}}, "all methods": {"on_each_member's_sign": {"agree": 5, "disagree": 0}, "on_each_pair's_order": {"agree": 8, "disagree": 1, "too_close_to_tell": 1}}, "HSE06-D3(BJ) against r²SCAN+rVV10": {"on_each_member's_sign": {"agree": 5, "disagree": 0}, "on_each_pair's_order": {"agree": 10, "disagree": 0}, "mean_difference": -0.134, "mean_absolute_difference_as_percent_of_the_mean_size": 9.9, "mean_absolute_difference_in_changes_between_members_as_percent_of_their_mean_size": 11.1}, "rev-vdW-DF2 against r²SCAN+rVV10": {"on_each_member's_sign": {"agree": 5, "disagree": 0}, "on_each_pair's_order": {"agree": 10, "disagree": 0}, "mean_difference": 0.216, "mean_absolute_difference_as_percent_of_the_mean_size": 12.9, "mean_absolute_difference_in_changes_between_members_as_percent_of_their_mean_size": 7.3}, "RPBE against r²SCAN+rVV10": {"on_each_member's_sign": {"agree": 5, "disagree": 0}, "on_each_pair's_order": {"agree": 8, "disagree": 1, "too_close_to_tell": 1}, "mean_difference": 0.718, "mean_absolute_difference_as_percent_of_the_mean_size": 42.7, "mean_absolute_difference_in_changes_between_members_as_percent_of_their_mean_size": 23.2}, "ωB97M-V on a cluster against r²SCAN+rVV10": {"on_each_member's_sign": {"agree": 3, "disagree": 0}, "on_each_pair's_order": {"agree": 3, "disagree": 0}, "mean_difference": -0.103, "mean_absolute_difference_as_percent_of_the_mean_size": 7.6, "mean_absolute_difference_in_changes_between_members_as_percent_of_their_mean_size": 7.1}}}]}